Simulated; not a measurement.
{"material": "amorphous Sn₄₃Zn₃₄Ga₂₃ oxide", "family": "amorphous oxide semiconductors", "design": {"base": "Sn", "second": "Zn", "second_percent": 34, "third": "Ga", "third_percent": 23, "fourth": null, "fourth_percent": 0}, "nominal_atomic_percent": {"Ga": 9.04, "O": 60.71, "Sn": 16.9, "Zn": 13.36}, "method": "One cell of this glass, which learned potentials quenched from the melt and DFT then relaxed. One cell's values scatter about the glass's. Springs kept the hot anions from pairing. So fast a quench leaves more disorder than a real glass has, and the composition may really crystallise or unmix. VASP then calculated the cells in r²SCAN+rVV10 at one k-point, without spin. A cell counts as relaxed if no force is over 0.15 eV/Å. A learned potential proposes how the ions follow a strain or a field, and directions in which it slides are pinned. That can leave one cell's modulus a fifth too high. The moduli are Voigt's averages, an upper bound. Neighbours are counted within 1.32 times the cation's usual distance to its three nearest anions, and their means are over the cations. The mean bond length averages each kind of bond's median. The formation energy is from the elements' crystals and molecules, whose runs had their own cutoff and k-meshes, with no correction. The electrons' responses are plain r²SCAN's. The spectrum is of independent electrons on a finer mesh, with the empty bands raised by HSE06's shift. Tauc's line is fitted where α is 30,000 to 200,000 per cm, and no gap is given where it ends well below the cells' lowest transitions. The index is at 633 nm, from ε∞ in a finite field, with that spectrum's dispersion.", "check_against_measurements": {"summary": "Against measurements on dense films and bulk glasses of oxides and oxynitrides, this method's mean error, and its root-mean-square error in a change, were: density 1% low and 5% (45 cases); Young's modulus 18% low and 21% (29 cases); index 1% high and 3% (34 cases); dielectric constant κ 3% low and 37% (76 cases); Tauc gap 13% low and 23% (31 cases, and 1 with no value). Over amorphous materials of all sorts, they were 1% high and 2% for 50 bond lengths, and 1% high and 13% for 53 coordination numbers. No formation energy or thermal conductivity was compared.", "properties": {"density": {"bar": "met", "least_change_taken_as_resolved": "12%"}, "Young's modulus": {"bar": "missed, with an error in a change of 21% (23% among films), against a bar of 11% and 64% for predicting no change", "least_change_taken_as_resolved": "26%"}, "refractive index": {"bar": "missed, with an error in a change of 4.1% among films, against a bar of 3.5% and 19% for predicting no change", "least_change_taken_as_resolved": "7%"}, "dielectric constant κ": {"bar": "missed, with an error in a change of 37% (45% among films), against a bar of 15% and 90% for predicting no change", "least_change_taken_as_resolved": "57%"}, "mean bond length": {"bar": "missed, with an error in a change of 2.7% among films, against a bar of 2% and 22% for predicting no change", "least_change_taken_as_resolved": "4%"}, "mean coordination number": {"bar": "missed, with an error in a change of 13% (15% among films), against a bar of 10% and 69% for predicting no change", "least_change_taken_as_resolved": "17%"}}}, "atoms_in_the_cell": {"Ga": 10, "O": 62, "Sn": 17, "Zn": 13}, "density_g_per_cm3": 6.115, "youngs_modulus_gpa": 110.035, "mean_coordination": 5.075, "mean_bond_length_angstrom": 2.014, "formation_energy_ev_per_atom": -1.788, "bulk_modulus_gpa": 108.031, "shear_modulus_gpa": 41.359, "failures": [], "structure_from_the_learned_potential": {"cubic_cell_side_angstrom": 10.742, "positions_angstrom": {"Ga": [[4.029, 6.048, 0.008], [1.677, 4.861, 2.675], [1.535, 4.605, 10.547], [4.817, 8.278, 9.164], [0.523, 3.25, 5.012], [2.703, 9.933, 2.727], [5.663, 0.678, 8.122], [8.878, 1.234, 6.987], [2.284, 6.039, 8.263], [2.169, 0.745, 6.011]], "O": [[5.397, 3.042, 6.846], [5.793, 0.528, 6.281], [10.197, 1.843, 2.603], [10.26, 2.512, 7.204], [7.033, 2.439, 0.044], [3.315, 5.449, 1.926], [6.916, 3.142, 2.99], [8.108, 0.606, 1.418], [0.815, 4.797, 8.876], [4.581, 10.022, 8.714], [9.708, 3.962, 4.254], [6.733, 8.73, 5.041], [8.043, 6.397, 10.109], [5.871, 4.593, 8.831], [0.538, 4.813, 6.113], [7.239, 8.457, 1.931], [10.739, 10.22, 0.847], [3.527, 0.661, 4.747], [10.271, 7.948, 9.456], [2.349, 0.874, 2.117], [2.441, 1.621, 7.611], [1.871, 6.478, 10.53], [4.393, 9.145, 3.092], [10.081, 2.052, 10.284], [8.744, 5.549, 6.677], [3.308, 4.319, 10.055], [0.789, 1.46, 5.074], [1.693, 9.356, 4.125], [5.87, 5.68, 6.081], [0.394, 6.067, 3.139], [1.027, 3.726, 1.269], [8.351, 3.904, 8.7], [9.619, 9.523, 3.427], [6.1, 0.726, 3.715], [10.731, 7.776, 5.259], [1.98, 1.544, 10.271], [7.794, 2.753, 6.035], [2.008, 3.615, 3.949], [4.657, 3.55, 4.342], [5.375, 6.23, 3.375], [5.663, 5.151, 0.708], [10.103, 7.791, 1.382], [8.528, 7.023, 4.238], [8.932, 0.107, 5.54], [3.922, 6.699, 8.853], [1.432, 7.386, 7.4], [1.768, 9.392, 9.41], [5.178, 0.206, 0.856], [8.157, 9.651, 10.256], [6.424, 8.04, 8.225], [9.094, 8.537, 7.243], [1.608, 9.85, 6.676], [8.585, 4.536, 1.147], [4.169, 8.634, 6.015], [4.658, 1.815, 9.227], [2.846, 6.527, 4.66], [7.509, 0.957, 8.331], [4.705, 7.83, 0.224], [4.504, 2.632, 1.833], [2.158, 8.401, 1.784], [10.09, 0.171, 8.289], [3.077, 4.71, 7.18]], "Sn": [[7.233, 4.461, 10.361], [8.238, 8.039, 9.032], [5.097, 10.012, 4.846], [0.273, 9.12, 7.984], [6.32, 1.532, 1.805], [0.633, 1.482, 1.058], [6.994, 4.408, 7.116], [10.0, 5.861, 4.88], [6.098, 2.25, 5.075], [5.193, 4.444, 2.536], [0.986, 8.338, 0.173], [8.816, 8.834, 5.228], [4.126, 3.51, 8.356], [8.414, 0.998, 10.119], [8.893, 9.482, 1.52], [2.178, 8.125, 5.658], [10.039, 4.407, 7.706]], "Zn": [[3.774, 1.531, 0.342], [2.881, 0.183, 8.942], [5.807, 7.524, 6.428], [9.161, 6.259, 1.047], [5.539, 9.138, 1.337], [6.85, 7.326, 3.43], [10.152, 0.582, 4.036], [3.67, 7.185, 2.981], [0.645, 1.658, 8.652], [8.948, 3.345, 2.602], [0.44, 8.08, 3.185], [3.208, 2.167, 3.443], [4.027, 5.137, 5.482]]}}, "structure_relaxed_by_dft": {"cubic_cell_side_angstrom": 10.736, "positions_angstrom": {"Ga": [[4.031, 6.034, 10.735], [1.667, 4.847, 2.709], [1.532, 4.61, 10.572], [4.816, 8.27, 9.149], [0.505, 3.243, 5.084], [2.715, 9.946, 2.729], [5.672, 0.695, 8.109], [8.893, 1.238, 6.976], [2.263, 6.032, 8.266], [2.188, 0.755, 6.003]], "O": [[5.39, 2.998, 6.857], [5.813, 0.513, 6.269], [10.183, 1.836, 2.594], [10.273, 2.55, 7.168], [7.024, 2.439, 0.055], [3.304, 5.421, 1.928], [6.909, 3.144, 3.003], [8.092, 0.591, 1.42], [0.794, 4.802, 8.897], [4.591, 10.017, 8.684], [9.704, 3.961, 4.272], [6.731, 8.715, 5.042], [8.075, 6.373, 10.089], [5.851, 4.581, 8.828], [0.523, 4.854, 6.143], [7.242, 8.445, 1.921], [0.003, 10.221, 0.843], [3.544, 0.651, 4.731], [10.281, 7.947, 9.444], [2.346, 0.891, 2.109], [2.48, 1.67, 7.596], [1.878, 6.484, 10.531], [4.403, 9.139, 3.092], [10.071, 2.054, 10.271], [8.704, 5.574, 6.707], [3.294, 4.307, 10.041], [0.788, 1.443, 5.073], [1.685, 9.358, 4.119], [5.851, 5.647, 6.061], [0.371, 6.063, 3.131], [1.024, 3.705, 1.293], [8.34, 3.867, 8.704], [9.605, 9.511, 3.417], [6.116, 0.716, 3.712], [10.723, 7.781, 5.257], [1.973, 1.557, 10.25], [7.792, 2.762, 6.026], [2.004, 3.62, 4.008], [4.651, 3.542, 4.349], [5.362, 6.228, 3.369], [5.652, 5.136, 0.707], [10.111, 7.787, 1.371], [8.511, 7.012, 4.248], [8.913, 0.12, 5.519], [3.916, 6.694, 8.832], [1.427, 7.394, 7.395], [1.776, 9.403, 9.408], [5.162, 0.204, 0.867], [8.167, 9.643, 10.233], [6.43, 8.011, 8.213], [9.099, 8.556, 7.233], [1.649, 9.857, 6.685], [8.572, 4.527, 1.157], [4.167, 8.614, 5.999], [4.663, 1.81, 9.244], [2.824, 6.523, 4.637], [7.522, 0.971, 8.323], [4.707, 7.82, 0.221], [4.5, 2.63, 1.841], [2.179, 8.407, 1.775], [10.122, 0.197, 8.25], [3.059, 4.703, 7.173]], "Sn": [[7.225, 4.46, 10.354], [8.25, 8.02, 9.01], [5.115, 9.994, 4.841], [0.289, 9.129, 7.975], [6.315, 1.527, 1.812], [0.63, 1.487, 1.05], [6.973, 4.394, 7.122], [9.988, 5.866, 4.885], [6.098, 2.242, 5.068], [5.188, 4.44, 2.542], [0.994, 8.344, 0.169], [8.808, 8.837, 5.221], [4.089, 3.476, 8.339], [8.4, 1.009, 10.122], [8.893, 9.468, 1.508], [2.174, 8.123, 5.651], [10.011, 4.435, 7.726]], "Zn": [[3.764, 1.551, 0.349], [2.898, 0.192, 8.931], [5.791, 7.491, 6.42], [9.18, 6.24, 1.051], [5.537, 9.128, 1.338], [6.842, 7.319, 3.426], [10.155, 0.57, 4.019], [3.653, 7.188, 2.951], [0.661, 1.692, 8.64], [8.938, 3.336, 2.618], [0.446, 8.073, 3.175], [3.191, 2.178, 3.454], [3.987, 5.132, 5.465]]}}, "run_times": ["melt and quench on the learned potential PET-MAD-S 1.6 (with VASP's single points, to correct its pressure), 6 runs (99 to 102 atoms): 3,404 to 4,342 s each on 16 vCPUs (AMD EPYC, Intel Xeon).", "r²SCAN+rVV10 relaxation in VASP, 6 runs (99 to 102 atoms): 771 to 6,110 s each on 16 vCPUs (AMD EPYC, Intel Xeon).", "r²SCAN response to a field in VASP, 4 runs (99 to 102 atoms): 3,051 to 3,815 s each on 16 vCPUs (AMD EPYC).", "r²SCAN+rVV10 force constants in VASP, 4 runs (99 to 102 atoms): 1,743 to 2,336 s each on 16 vCPUs (AMD EPYC, Intel Xeon).", "r²SCAN+rVV10 elastic constants in VASP, 6 runs (99 to 102 atoms): 3,154 to 4,917 s each on 16 vCPUs (AMD EPYC, Intel Xeon).", "HSE06 levels in VASP, 4 runs (99 to 102 atoms): 347 to 456 s each on 16 vCPUs (AMD EPYC, Intel Xeon).", "r²SCAN optical spectrum in VASP, 4 runs (99 to 102 atoms): 1,740 to 4,147 s each on 16 vCPUs (AMD EPYC, Intel Xeon)."]}